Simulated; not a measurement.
{"title": "S in place of As, by its depth in AlAs(110)", "sort": "surface segregation", "process": "epitaxy on AlAs from the vapour, or its doping, pretreatment or contamination", "equation": "S (deep) + As (shallow) → S (shallow) + As (deep)", "surface": "AlAs(110): unreconstructed, and the face of cleavage rather than the usual one of growth. It is clean.", "series": [{"series": "surface segregation, as the dopant changes (its sublattice: anion sites; crystal: AlAs; face: (110); cover: none)", "what_changes": "the dopant", "here": "S"}, {"series": "surface segregation, as the crystal changes (dopant: S; its sublattice: anion sites; face: (110); cover: none)", "what_changes": "the crystal", "here": "AlAs"}], "method": {"slab": "The slab has 9 atomic layers, and was built at the bulk's r²SCAN+rVV10 lattice constants. Its lowest layer is held, as is the underside's ending of H. The top's reconstruction and cover were chosen, and weren't tested against others. The dopant was relaxed from the lattice's sites, and from those with four neighbours in the lattice also with one bond stretched. No other form, such as an interstitial, was searched for. For this record DFT relaxed all but the 24 held atoms of the slab's 120 (Al₅₄As₅₃H₁₂S), in a periodic cell of 12.02 by 11.33 Å at 90° (1.36 nm²) that is 30 Å high.", "dft": "Plane-wave PAW DFT in our DFT code, with a cutoff of 510 eV (around which the plane waves fade out), a 2×2 mesh of k-points shifted from Γ by 0.5 and 0.5 of a step, Gaussian smearing of 0.02 eV and a dipole correction. Structures were converged on r²SCAN+rVV10's own forces, to 0.03 eV/Å unless a doubt says otherwise, by our optimiser, in which a learned potential only chooses the next point. Each energy is then a single point with a search for lower electronic states, magnetic ones included. The values in HSE06-D3(BJ), rev-vdW-DF2 and RPBE are such single points on r²SCAN+rVV10's structures, and not those methods' own minima or saddles. RPBE has no dispersion term, so can put a state that dispersion binds, as it does a large adsorbed molecule, far too high. The values on a finer k-mesh are single points on the same structures.", "search": "Each slab was relaxed by DFT from the built lattice, with no search for rebuilt forms, so a lower form may exist.", "warnings": "The optimiser's points go through the program's interface for dynamics, which can warn of a trajectory's energy whenever the search jumps to an unrelated structure. A real change of electronic state at a given structure shows against its single point, and is then listed as a doubt."}, "known_errors": ["This sort of step missed our check against measurements. Against 6 measured segregation enthalpies on Si(001) and Ge(001), r²SCAN+rVV10 was off by 0.29 eV on average (53% of their mean size), and too low in 4. On the same structures the error was 0.30 eV (53%) in HSE06-D3(BJ), 0.26 eV (47%) in rev-vdW-DF2, 0.28 eV (51%) in RPBE. Of 9 differences over 0.3 eV between those cases, r²SCAN+rVV10 had the right sign in 8, and was off by 0.39 eV (72%) on average. The references are all one laboratory's, from growth that may not have reached equilibrium, and no compound was checked.", "On our structures, mostly of non-metals, VASP's single points repeated 133 of r²SCAN+rVV10's barriers to 0.008 eV on average (1% of their mean size), and 159 reaction energies to 0.012 eV (1%). A finer k-mesh moved such values by under 0.01 eV on average (under 1%), and by 0.17 eV at most.", "Segregation energies can depend more on the k-mesh than that average, where the dopant gives a carrier. A dopant can also give its carrier to the surface's own states, and its energy then needn't have levelled off by the deep reference's layer.", "Energies are electronic ones, extrapolated to no smearing, with no zero-point, thermal or entropy terms and no spin–orbit coupling. They hold for this slab and coverage, and the slab's size wasn't varied for this case."], "doubts": ["Some of these results are doubtful; see the notes after them."], "values": [{"quantity": "segregation energy to the top atomic layer", "definition": "The neutral slab's energy with the S atom there, less that with it in the sixth atomic layer, so it's negative where the shallower site is favoured. There is one S atom to 136 Å² of the face, so neither state is the dilute bulk's. A state whose carrier was spread out was also relaxed from the structure and moments of one in which it's trapped.", "eV": {"r²SCAN+rVV10": -0.83, "HSE06-D3(BJ)": -0.91, "rev-vdW-DF2": -0.65, "RPBE": -0.67, "r²SCAN+rVV10 on a finer k-mesh": -0.78}, "agreement": "The slab's 3 methods with dispersion agree on the sign, and span 0.26 eV, or 31% of r²SCAN+rVV10's value. RPBE, without dispersion, has the same sign as r²SCAN+rVV10."}, {"quantity": "segregation energy to the second atomic layer", "definition": "As for the value before, at this site.", "eV": {"r²SCAN+rVV10": -0.2, "HSE06-D3(BJ)": -0.13, "rev-vdW-DF2": -0.12, "RPBE": -0.08, "r²SCAN+rVV10 on a finer k-mesh": -0.16}, "agreement": "The slab's 3 methods with dispersion agree on the sign, and span 0.08 eV, or 40% of r²SCAN+rVV10's value. RPBE, without dispersion, has the same sign as r²SCAN+rVV10."}, {"quantity": "segregation energy to the third atomic layer", "definition": "As for the value before, at this site.", "eV": {"r²SCAN+rVV10": -0.31, "HSE06-D3(BJ)": -0.31, "rev-vdW-DF2": -0.27, "RPBE": -0.29, "r²SCAN+rVV10 on a finer k-mesh": -0.28}, "agreement": "The slab's 3 methods with dispersion agree on the sign, and span 0.04 eV, or 13% of r²SCAN+rVV10's value. RPBE, without dispersion, has the same sign as r²SCAN+rVV10."}, {"quantity": "segregation energy to the fourth atomic layer", "definition": "As for the value before, at this site.", "eV": {"r²SCAN+rVV10": -0.24, "HSE06-D3(BJ)": -0.25, "rev-vdW-DF2": -0.22, "RPBE": -0.25, "r²SCAN+rVV10 on a finer k-mesh": -0.22}, "agreement": "The slab's 3 methods with dispersion agree on the sign, and span 0.03 eV, or 12% of r²SCAN+rVV10's value. RPBE, without dispersion, has the same sign as r²SCAN+rVV10."}], "notes": ["HSE06-D3(BJ)'s values are less sure, since the program warned of the state “S in the third atomic layer”, the state “S in the fourth atomic layer” and the state “S in the sixth atomic layer” (gap may close)."], "states": {"about": "All of these are r²SCAN+rVV10's, unless a key names another method. An atom's number is its place in the cell, and a bonded neighbour is any atom within about 1.3 times the sum of the covalent radii, which at a saddle can be a mere contact. Atoms' moments are Hirshfeld's. A slab's gap and edges are those of the whole thin slab at its k-points, surface states and underside included, so they aren't the material's own. Those points omit Γ, so they can overstate even the slab's gap, and serve only to compare states. The dipole is the whole cell's, and is positive where its positive end is on top.", "each": [{"state": "S in the top atomic layer", "formula": "Al₅₄As₅₃H₁₂S", "forms_relaxed_by_dft": 1, "bonded_neighbours_Å": {"S4": "Al7 2.30, Al16 2.35, Al8 2.37"}, "bader_charges_e": {"S4": -1.67}, "moments_muB": {"cell": 1.0, "Al8": 0.23}, "gap_eV": {"r²SCAN+rVV10": 0.5, "HSE06-D3(BJ)": 0.6}, "band_edges_from_the_vacuum_eV": {"r²SCAN+rVV10": {"highest_filled": -4.47, "lowest_empty": -3.96}, "HSE06-D3(BJ)": {"highest_filled": -4.42, "lowest_empty": -3.82}}, "dipole_e_Å": 0.11, "positions_Å": "S4 1.94 4.15 23.19; Al7 -0.08 5.17 22.75; Al8 4.06 4.98 22.51; Al16 2.04 2.77 21.29"}, {"state": "S in the second atomic layer", "formula": "Al₅₄As₅₃H₁₂S", "forms_relaxed_by_dft": 2, "bonded_neighbours_Å": {"S20": "Al32 2.38, Al22 2.43, Al23 2.43, Al8 2.51"}, "bader_charges_e": {"S20": -1.72}, "moments_muB": {"cell": 1.0, "Al8": 0.51}, "gap_eV": {"r²SCAN+rVV10": 0.41, "HSE06-D3(BJ)": 0.59}, "band_edges_from_the_vacuum_eV": {"r²SCAN+rVV10": {"highest_filled": -4.49, "lowest_empty": -4.08}, "HSE06-D3(BJ)": {"highest_filled": -4.54, "lowest_empty": -3.95}}, "dipole_e_Å": -0.1, "positions_Å": "Al8 4.01 5.55 23.23; S20 4.01 7.01 21.19; Al22 2.03 8.42 21.34; Al23 5.98 8.42 21.34; Al32 4.01 5.58 19.27"}, {"state": "S in the third atomic layer", "formula": "Al₅₄As₅₃H₁₂S", "forms_relaxed_by_dft": 3, "bonded_neighbours_Å": {"S28": "Al40 2.43, Al32 2.46, Al31 2.46, Al16 2.54"}, "bader_charges_e": {"S28": -1.69}, "moments_muB": {"cell": 1.0}, "gap_eV": {"r²SCAN+rVV10": 0.27, "HSE06-D3(BJ)": 0.36}, "band_edges_from_the_vacuum_eV": {"r²SCAN+rVV10": {"highest_filled": -4.37, "lowest_empty": -4.1}, "HSE06-D3(BJ)": {"highest_filled": -4.31, "lowest_empty": -3.95}}, "dipole_e_Å": -0.16, "positions_Å": "Al16 2.00 2.78 21.41; S28 2.00 4.17 19.29; Al31 -0.01 5.58 19.29; Al32 4.02 5.58 19.29; Al40 2.00 2.77 17.31"}, {"state": "S in the fourth atomic layer", "formula": "Al₅₄As₅₃H₁₂S", "forms_relaxed_by_dft": 3, "bonded_neighbours_Å": {"S44": "Al56 2.43, Al47 2.46, Al46 2.46, Al32 2.49"}, "bader_charges_e": {"S44": -1.68}, "moments_muB": {"cell": 1.0, "Al8": 0.11}, "gap_eV": {"r²SCAN+rVV10": 0.25, "HSE06-D3(BJ)": 0.34}, "band_edges_from_the_vacuum_eV": {"r²SCAN+rVV10": {"highest_filled": -4.44, "lowest_empty": -4.19}, "HSE06-D3(BJ)": {"highest_filled": -4.38, "lowest_empty": -4.04}}, "dipole_e_Å": -0.33, "positions_Å": "Al32 4.01 5.56 19.30; S44 4.01 7.01 17.27; Al46 1.99 8.43 17.31; Al47 6.02 8.43 17.31; Al56 4.01 5.59 15.30"}, {"state": "S in the sixth atomic layer", "formula": "Al₅₄As₅₃H₁₂S", "forms_relaxed_by_dft": 3, "bonded_neighbours_Å": {"S68": "Al80 2.43, Al71 2.47, Al70 2.47, Al56 2.48"}, "bader_charges_e": {"S68": -1.68}, "moments_muB": {"cell": 1.0}, "gap_eV": {"r²SCAN+rVV10": 0.16, "HSE06-D3(BJ)": 0.25}, "band_edges_from_the_vacuum_eV": {"r²SCAN+rVV10": {"highest_filled": -4.37, "lowest_empty": -4.21}, "HSE06-D3(BJ)": {"highest_filled": -4.32, "lowest_empty": -4.07}}, "dipole_e_Å": -0.63, "positions_Å": "Al56 4.01 5.57 15.31; S68 4.01 7.00 13.28; Al70 1.99 8.42 13.29; Al71 6.02 8.42 13.29; Al80 4.01 5.58 11.31"}]}, "notes_on_the_results": {"doubts": ["In the deep reference the dopant's carrier is spread out, while with the dopant in some shallower sites it's trapped on one other atom. Those values include that trapping, which a hybrid tends to favour."]}, "run_times": ["r²SCAN+rVV10 relaxation in our DFT code, with the learned potential PET-MAD choosing the steps, 12 runs (120 atoms): 327 to 3,231 s each on 16 vCPUs (AMD EPYC, Intel Xeon).", "r²SCAN+rVV10 single point in our DFT code, with a search for lower electronic states, 12 runs (120 atoms): 210 to 949 s each on 16 vCPUs (AMD EPYC, Intel Xeon).", "rev-vdW-DF2 single point in our DFT code, with a search for lower electronic states, 5 runs (120 atoms): 200 to 429 s each on 16 vCPUs (AMD EPYC).", "RPBE single point in our DFT code, with a search for lower electronic states, 5 runs (120 atoms): 163 to 352 s each on 16 vCPUs (AMD EPYC, Intel Xeon).", "HSE06-D3(BJ) single point in our DFT code, with a search for lower electronic states, 5 runs (120 atoms): 28 to 33 s each on one H100.", "r²SCAN+rVV10 single point in our DFT code, with a search for lower electronic states, 5 runs (120 atoms): 353 to 498 s each on 60 vCPUs (AMD EPYC)."]}